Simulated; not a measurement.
{"material": "amorphous SiO₂/largely crystalline HfO₂ with an oxide layer of 50% Ta and 50% Y", "family": "dipole layers between amorphous silica and largely crystalline hafnia", "design": {"dopant": "Y", "codopant": "Ta", "share": 50}, "added_cations_1e14_per_cm2": {"Ta": 3.63, "Y": 3.63}, "method": "Learned potentials made this structure. NEP89 quenched the two films, and PET-MAD relaxed them, and then, with every mass set to 25 u, melted the middle of the stack at 5000 K, held it at 3200 K for 4.5 ps, cooled it to 1400 K in 9 ps and then to 100 K, and relaxed it. r²SCAN at 500 eV (PAW, Γ point, dipole correction) then relaxed it for up to 12 steps, towards 0.12 eV/Å. Atoms tagged 0 stayed where the potentials put them, and those tagged 2 moved as one body. The undoped stacks' and crystalline oxides' values were calculated beforehand in the DFT code, with the same PAW files. A threshold shift is the vacuum step of a blank, which is the same stack with a layer of HfO₂, less this stack's.", "check_against_measurements": "This method missed its check: for six elements, differences between mean shifts were 0.32 V off, where 0.25 was allowed and predicting no change gives 0.44. That supports a large change's direction, and not its size. The other quantities are unchecked. Measured with Y alone, in other stacks: −0.14 V for 0.1 nm of its oxide, and −0.22 V for 0.7 nm (Zheng et al., IEEE Transactions on Electron Devices, 2022).", "limits": "There is no silicon channel, gate metal or fixed charge, and the layer was put at the interface by hand. The potentials have no explicit long-range electrostatics. PET-MAD's energies favour large dipoles more than r²SCAN's do, so it probably exaggerates differences between layers. The slab's free faces can set its gap. The melt's height is fixed by an assumed volume for each oxide, which the added thickness mostly repeats.", "note": "This is one small glass. Its step scatters from glass to glass by 0.6 to 1.2 V, depending on the layer, so only the mean of many is a prediction. A state's shares are as the DFT code divides it among the atoms, and another division would give other shares.", "zero_of_the_shifts": "The blank only adds HfO₂ to HfO₂, which should shift nothing, yet its vacuum step lies 0.26 ± 0.05 V from that of the stack with no layer, for an unknown cause. So the zero of these shifts is unsure by about that much, and those from the blank were mostly more negative than the measured ones. This layer's mean shift is negative from the blank and positive from the stack with no layer, so the calculation doesn't show which way it moves a threshold.", "threshold_shift_of_all_cells_V": {"mean": -0.255, "standard_error": 0.076, "cells": 125, "mean_from_the_stack_with_no_layer": 0.014}, "r2SCAN": {"vacuum_step_hafnia_less_silica_eV": -1.764, "slab_gap_eV": 4.25, "highest_filled_state_shares": {"O": 0.96, "Si": 0.01, "Hf": 0.02, "Y": 0.01, "Ta": 0.01}, "lowest_empty_state_shares": {"O": 0.34, "Si": 0.01, "Hf": 0.08, "Y": 0.03, "Ta": 0.54}, "threshold_shift_V": 0.413, "largest_force_left_eV_per_angstrom": 0.437, "dopants": {"Ta": {"effective_coordination_number": 4.73, "oxygen_bond_angstrom": 1.94, "share_of_its_oxygens_on_Si": 0.1, "share_of_its_oxygens_on_Hf": 0.67}, "Y": {"effective_coordination_number": 6.27, "oxygen_bond_angstrom": 2.292, "share_of_its_oxygens_on_Si": 0.09, "share_of_its_oxygens_on_Hf": 0.68}}, "Si_O_Si_bridges": 45, "oxygens_on_one_Si": 6, "O_O_bonds": 0}, "structure_from_the_learned_potentials": {"cell_angstrom": [10.5, 10.5, 29.0], "elements": "O O O O Si O O Si O Si O Si O O O O O Si Si O O Si Si Si O Si O O O Si O O O Si Si O O O Si O Si O O Si O Si O O Si O O O O O Si O O O O O O Si O Si Si O O O Si O O Si O O Hf O O O O O Hf O Hf Hf O O O Hf Hf O Hf Hf O O Hf Hf O O O O O O O O O Hf O O Hf Hf O O O O O O O Hf O O O Hf Hf Hf O Hf Hf O O O Hf O O O Hf O O O Hf O Hf O Hf O O Y O O O Y O Ta Ta Ta O O O O O Ta O Y O O O Y O O", "tags": "111010101100111010101010011111110101000001110000000000011001110011110001112212122212112122222111111122121221212212112121112111222212211221112122111111111111111111111111", "positions_angstrom": [[2.989, 5.688, 11.312], [7.615, 8.227, 9.481], [0.703, 10.345, 12.019], [5.884, 2.443, 5.321], [0.321, 1.124, 12.954], [0.564, 1.267, 5.236], [6.633, 0.458, 13.476], [8.22, 1.629, 8.121], [8.943, 6.123, 9.277], [4.045, 5.246, 10.168], [4.979, 0.571, 7.086], [3.121, 4.092, 7.504], [6.77, 10.001, 11.099], [0.495, 8.946, 9.663], [1.416, 7.958, 11.929], [8.508, 2.124, 5.081], [8.078, 9.068, 15.192], [9.2, 8.319, 5.698], [1.434, 7.937, 8.803], [8.0, 7.351, 5.092], [5.635, 1.298, 9.356], [5.835, 0.018, 8.339], [7.64, 8.595, 11.079], [1.862, 1.843, 8.598], [3.276, 1.653, 5.452], [4.383, 7.757, 8.896], [8.578, 1.998, 9.663], [3.203, 4.967, 8.828], [0.332, 5.76, 11.539], [1.749, 6.375, 12.13], [10.26, 3.988, 9.869], [0.951, 6.404, 9.082], [7.012, 6.582, 7.369], [10.335, 5.596, 9.959], [3.934, 6.487, 5.991], [2.917, 8.173, 9.42], [9.583, 1.3, 7.318], [5.411, 6.386, 5.296], [4.66, 1.943, 6.271], [0.157, 7.94, 5.049], [6.974, 6.236, 5.768], [9.92, 0.654, 14.262], [3.145, 1.955, 9.627], [9.993, 2.464, 10.33], [1.915, 0.639, 7.506], [9.534, 1.0, 5.714], [1.792, 3.168, 7.636], [2.84, 7.321, 5.131], [8.152, 7.243, 8.329], [7.395, 0.229, 7.933], [2.162, 9.77, 5.246], [4.149, 7.168, 7.432], [7.429, 4.682, 5.45], [3.195, 5.057, 6.216], [1.643, 8.293, 5.628], [5.025, 1.642, 11.714], [4.971, 6.565, 9.85], [9.048, 9.944, 5.447], [7.467, 2.858, 7.363], [7.031, 7.584, 12.137], [4.847, 3.846, 10.421], [5.746, 0.224, 12.141], [4.41, 3.12, 7.36], [1.981, 0.748, 5.861], [4.641, 2.219, 10.238], [0.644, 1.603, 9.603], [5.285, 9.095, 8.801], [1.766, 1.503, 13.561], [7.337, 3.072, 5.755], [9.196, 7.953, 7.301], [1.437, 8.235, 7.225], [0.304, 8.974, 11.28], [3.94, 0.736, 20.064], [8.994, 8.503, 18.365], [2.149, 0.558, 23.523], [0.396, 6.956, 23.947], [5.445, 6.222, 18.234], [2.152, 9.804, 21.939], [5.755, 3.618, 18.291], [5.65, 9.812, 21.936], [9.148, 0.559, 23.521], [5.649, 7.284, 22.136], [9.112, 9.898, 19.863], [5.649, 0.561, 23.52], [5.405, 8.429, 14.93], [5.336, 5.932, 14.364], [5.649, 2.034, 22.13], [5.664, 4.84, 19.849], [7.4, 8.398, 22.419], [7.4, 4.516, 23.892], [5.648, 5.811, 23.524], [0.4, 3.144, 22.421], [3.9, 4.515, 23.896], [0.374, 3.443, 20.344], [6.16, 10.307, 15.228], [0.417, 2.251, 18.559], [7.548, 0.64, 19.548], [7.542, 3.789, 16.183], [2.28, 1.318, 18.275], [9.732, 1.041, 17.431], [0.399, 4.514, 23.892], [9.15, 7.28, 22.126], [7.55, 0.681, 16.349], [7.402, 6.958, 23.946], [7.326, 8.702, 20.3], [7.4, 3.148, 22.418], [2.149, 7.277, 22.133], [10.389, 6.211, 16.906], [3.898, 8.396, 22.423], [9.098, 4.723, 19.905], [7.399, 9.766, 23.894], [0.398, 9.763, 23.89], [7.379, 3.516, 20.335], [2.149, 2.027, 22.132], [3.918, 8.697, 20.284], [0.447, 8.704, 20.158], [3.897, 6.957, 23.951], [7.204, 7.481, 18.34], [9.15, 2.03, 22.132], [7.542, 6.432, 16.645], [3.911, 3.414, 20.065], [1.927, 5.04, 19.87], [3.898, 3.147, 22.421], [3.836, 7.471, 18.671], [0.302, 0.719, 19.891], [2.197, 10.206, 19.8], [2.148, 5.807, 23.525], [5.648, 4.562, 21.937], [3.898, 1.707, 23.947], [3.9, 9.765, 23.896], [3.138, 0.055, 13.865], [7.398, 1.708, 23.945], [9.146, 9.807, 21.936], [0.131, 9.111, 16.505], [5.673, 10.194, 19.747], [9.15, 4.557, 21.935], [0.399, 1.705, 23.95], [7.515, 6.001, 19.67], [0.484, 7.765, 18.142], [5.601, 8.793, 18.231], [9.149, 5.81, 23.518], [5.352, 1.125, 18.072], [0.4, 8.393, 22.418], [2.151, 4.556, 21.94], [3.59, 6.537, 16.29], [1.834, 4.921, 16.425], [3.765, 3.469, 16.784], [2.35, 6.234, 13.675], [0.098, 3.858, 15.745], [7.501, 2.221, 17.907], [2.289, 8.895, 18.264], [3.96, 2.367, 18.37], [9.097, 4.958, 16.009], [3.873, 7.215, 14.615], [1.752, 3.819, 18.293], [10.068, 2.184, 11.944], [2.122, 6.394, 18.278], [9.221, 8.764, 11.531], [3.816, 5.978, 20.104], [9.371, 10.314, 15.881], [8.861, 5.677, 14.372], [7.284, 7.19, 14.203], [2.754, 8.785, 14.589], [4.376, 0.686, 15.193], [4.414, 9.859, 12.52], [5.625, 4.881, 16.388], [0.136, 6.045, 19.747], [9.298, 3.608, 18.262]]}, "structure_after_r2SCAN": {"cell_angstrom": [10.5, 10.5, 29.0], "elements": "O O O O Si O O Si O Si O Si O O O O O Si Si O O Si Si Si O Si O O O Si O O O Si Si O O O Si O Si O O Si O Si O O Si O O O O O Si O O O O O O Si O Si Si O O O Si O O Si O O Hf O O O O O Hf O Hf Hf O O O Hf Hf O Hf Hf O O Hf Hf O O O O O O O O O Hf O O Hf Hf O O O O O O O Hf O O O Hf Hf Hf O Hf Hf O O O Hf O O O Hf O O O Hf O Hf O Hf O O Y O O O Y O Ta Ta Ta O O O O O Ta O Y O O O Y O O", "tags": "111010101100111010101010011111110101000001110000000000011001110011110001112212122212112122222111111122121221212212112121112111222212211221112122111111111111111111111111", "positions_angstrom": [[2.867, 5.693, 11.299], [7.644, 8.334, 9.391], [0.756, 10.278, 12.068], [5.884, 2.443, 5.321], [0.121, 1.112, 12.898], [0.564, 1.267, 5.236], [6.201, 0.25, 13.577], [8.22, 1.629, 8.121], [8.845, 6.097, 9.274], [3.972, 5.263, 10.174], [4.979, 0.571, 7.086], [3.121, 4.092, 7.504], [6.691, 10.089, 11.104], [0.424, 8.976, 9.632], [1.162, 7.783, 11.821], [8.508, 2.124, 5.081], [7.659, 8.867, 15.101], [9.2, 8.319, 5.698], [1.373, 7.946, 8.797], [8.0, 7.351, 5.092], [5.614, 1.316, 9.345], [5.835, 0.018, 8.339], [7.566, 8.71, 10.975], [1.862, 1.843, 8.598], [3.276, 1.653, 5.452], [4.329, 7.774, 8.899], [8.534, 1.956, 9.664], [3.151, 4.981, 8.823], [0.14, 5.548, 11.447], [1.497, 6.206, 12.046], [10.212, 3.924, 9.641], [0.861, 6.416, 9.069], [7.012, 6.582, 7.369], [10.244, 5.52, 9.847], [3.934, 6.487, 5.991], [2.853, 8.167, 9.42], [9.583, 1.3, 7.318], [5.411, 6.386, 5.296], [4.66, 1.943, 6.271], [0.157, 7.94, 5.049], [6.974, 6.236, 5.768], [9.509, 0.576, 13.988], [3.126, 1.969, 9.638], [9.963, 2.445, 10.243], [1.915, 0.639, 7.506], [9.534, 1.0, 5.714], [1.792, 3.168, 7.636], [2.84, 7.321, 5.131], [8.152, 7.243, 8.329], [7.395, 0.229, 7.933], [2.162, 9.77, 5.246], [4.149, 7.168, 7.432], [7.429, 4.682, 5.45], [3.195, 5.057, 6.216], [1.643, 8.293, 5.628], [4.98, 1.69, 11.717], [4.888, 6.589, 9.881], [9.048, 9.944, 5.447], [7.467, 2.858, 7.363], [6.899, 7.59, 11.864], [4.791, 3.877, 10.424], [5.55, 0.196, 12.115], [4.41, 3.12, 7.36], [1.981, 0.748, 5.861], [4.628, 2.243, 10.232], [0.64, 1.565, 9.595], [5.243, 9.107, 8.81], [1.483, 1.535, 13.625], [7.337, 3.072, 5.755], [9.196, 7.953, 7.301], [1.437, 8.235, 7.225], [0.202, 8.967, 11.24], [3.594, 0.778, 19.395], [8.664, 8.555, 17.705], [1.784, 0.615, 22.849], [0.032, 7.013, 23.273], [5.16, 6.279, 17.656], [1.788, 9.862, 21.265], [5.341, 3.615, 17.719], [5.285, 9.869, 21.261], [8.783, 0.616, 22.847], [5.285, 7.342, 21.462], [8.824, 10.046, 19.134], [5.284, 0.619, 22.845], [5.094, 8.276, 14.638], [5.045, 5.833, 13.805], [5.284, 2.092, 21.455], [5.331, 4.908, 19.214], [7.036, 8.456, 21.745], [7.035, 4.573, 23.218], [5.284, 5.868, 22.85], [0.036, 3.201, 21.747], [3.536, 4.572, 23.222], [0.027, 3.494, 19.683], [5.608, 10.152, 15.357], [0.09, 2.252, 17.998], [7.12, 0.688, 19.09], [7.167, 3.64, 15.631], [1.899, 1.283, 17.627], [9.338, 0.716, 17.292], [0.034, 4.571, 23.218], [8.785, 7.337, 21.452], [7.243, 0.644, 16.03], [7.038, 7.016, 23.272], [6.935, 8.704, 19.585], [7.035, 3.205, 21.744], [1.784, 7.334, 21.459], [10.051, 6.099, 16.301], [3.533, 8.454, 21.749], [8.765, 4.777, 19.248], [7.035, 9.823, 23.22], [0.033, 9.821, 23.216], [7.034, 3.552, 19.657], [1.785, 2.084, 21.457], [3.643, 8.722, 19.584], [0.079, 8.767, 19.48], [3.532, 7.014, 23.277], [6.893, 7.519, 17.698], [8.786, 2.087, 21.457], [7.258, 6.239, 16.14], [3.486, 3.442, 19.418], [1.61, 5.03, 19.196], [3.534, 3.205, 21.747], [3.479, 7.441, 17.978], [0.056, 0.819, 19.454], [1.854, 10.22, 19.146], [1.784, 5.865, 22.85], [5.284, 4.62, 21.263], [3.534, 1.764, 23.273], [3.536, 9.822, 23.222], [2.745, -0.088, 13.481], [7.033, 1.766, 23.27], [8.782, 9.865, 21.262], [-0.118, 9.01, 15.912], [5.31, 10.188, 19.104], [8.785, 4.614, 21.261], [0.034, 1.762, 23.276], [7.194, 6.036, 19.053], [0.148, 7.72, 17.52], [5.321, 8.897, 17.405], [8.784, 5.867, 22.844], [4.978, 1.103, 17.37], [0.035, 8.45, 21.744], [1.787, 4.613, 21.266], [3.4, 6.439, 15.864], [1.483, 4.869, 15.7], [3.432, 3.415, 16.122], [1.93, 5.945, 13.605], [-0.24, 3.656, 15.252], [7.103, 2.253, 17.474], [1.946, 8.869, 17.641], [3.563, 2.37, 17.73], [8.754, 4.776, 15.484], [3.639, 7.122, 14.196], [1.456, 3.774, 17.649], [9.984, 2.172, 11.845], [1.77, 6.37, 17.626], [9.115, 8.924, 11.515], [3.464, 6.002, 19.45], [8.951, 10.154, 15.556], [8.512, 5.493, 13.847], [7.008, 7.097, 13.872], [2.433, 8.585, 14.098], [3.83, 0.393, 14.988], [4.138, 9.878, 12.165], [5.3, 4.78, 15.8], [-0.2, 6.072, 19.109], [8.955, 3.582, 17.636]]}, "run_times": ["melt and quench of 2 cells with the learned potential PET-MAD, 64 runs (168 atoms): 2,266 to 6,217 s each on 4 vCPUs (AMD EPYC, Intel Xeon).", "r²SCAN relaxation, 128 runs (168 atoms): 132 to 744 s each on 16 vCPUs (AMD EPYC, Intel Xeon).", "HSE06 single point, 4 runs (168 atoms): 416 to 631 s each on 16 vCPUs (AMD EPYC)."]}